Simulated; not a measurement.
{"material": "amorphous SiO₂/largely crystalline HfO₂ with an oxide layer of 75% Ba and 25% Ga", "family": "dipole layers between amorphous silica and largely crystalline hafnia", "design": {"dopant": "Ba", "codopant": "Ga", "share": 25}, "added_cations_1e14_per_cm2": {"Ba": 5.44, "Ga": 1.81}, "method": "Learned potentials made this structure. NEP89 quenched the two films, and PET-MAD relaxed them, and then, with every mass set to 25 u, melted the middle of the stack at 5000 K, held it at 3200 K for 4.5 ps, cooled it to 1400 K in 9 ps and then to 100 K, and relaxed it. r²SCAN at 500 eV (PAW, Γ point, dipole correction) then relaxed it for up to 12 steps, towards 0.12 eV/Å. Atoms tagged 0 stayed where the potentials put them, and those tagged 2 moved as one body. The undoped stacks' and crystalline oxides' values were calculated beforehand in the DFT code, with the same PAW files. A threshold shift is the vacuum step of a blank, which is the same stack with a layer of HfO₂, less this stack's.", "check_against_measurements": "This method missed its check: for six elements, differences between mean shifts were 0.32 V off, where 0.25 was allowed and predicting no change gives 0.44. That supports a large change's direction, and not its size. The other quantities are unchecked. No measured shift was compared for Ba. No measured shift was compared for Ga.", "limits": "There is no silicon channel, gate metal or fixed charge, and the layer was put at the interface by hand. The potentials have no explicit long-range electrostatics. PET-MAD's energies favour large dipoles more than r²SCAN's do, so it probably exaggerates differences between layers. The slab's free faces can set its gap. The melt's height is fixed by an assumed volume for each oxide, which the added thickness mostly repeats.", "note": "This is one small glass. Its step scatters from glass to glass by 0.6 to 1.2 V, depending on the layer, so only the mean of many is a prediction. A state's shares are as the DFT code divides it among the atoms, and another division would give other shares.", "zero_of_the_shifts": "The blank only adds HfO₂ to HfO₂, which should shift nothing, yet its vacuum step lies 0.26 ± 0.05 V from that of the stack with no layer, for an unknown cause. So the zero of these shifts is unsure by about that much, and those from the blank were mostly more negative than the measured ones.", "threshold_shift_of_all_cells_V": {"mean": -0.986, "standard_error": 0.088, "cells": 128, "mean_from_the_stack_with_no_layer": -0.721}, "r2SCAN": {"vacuum_step_hafnia_less_silica_eV": 0.073, "slab_gap_eV": 3.662, "highest_filled_state_shares": {"O": 0.96, "Si": 0.0, "Hf": 0.03, "Ba": 0.0, "Ga": 0.0}, "lowest_empty_state_shares": {"O": 0.64, "Si": 0.31, "Hf": 0.0, "Ba": 0.05, "Ga": 0.0}, "threshold_shift_V": -0.821, "largest_force_left_eV_per_angstrom": 0.111, "dopants": {"Ba": {"effective_coordination_number": 5.56, "oxygen_bond_angstrom": 2.76, "share_of_its_oxygens_on_Si": 0.42, "share_of_its_oxygens_on_Hf": 0.65}, "Ga": {"effective_coordination_number": 4.47, "oxygen_bond_angstrom": 1.892, "share_of_its_oxygens_on_Si": 0.11, "share_of_its_oxygens_on_Hf": 0.89}}, "Si_O_Si_bridges": 44, "oxygens_on_one_Si": 8, "O_O_bonds": 0}, "structure_from_the_learned_potentials": {"cell_angstrom": [10.5, 10.5, 29.0], "elements": "O Si Si O Si Si O O O O O O O O Si Si O Si O O Si O Si O O O O O O O O O Si Si Si Si O Si O O O O O O O O O Si Si Si O O Si O Si Si Si O O Si O Si O O O O O O O O Si O O O O Hf O Hf Hf O O Hf O O Hf O O O O O O O O O Hf O O O O Hf Hf O Hf Hf Hf O O Hf O Hf O O Hf Hf Hf O Hf O Hf Hf O Hf O O O O O O O O O O O O Hf O O Hf O O Hf Hf O O O Ba O O Ba O O Ga O Ba O O Ba Ba Ga Ba O", "tags": "00111101010010011110101010000111100000111001111110000100010111100000100121211221211121122222111212121221122221222221121211111112212111122221121211111111111111111", "positions_angstrom": [[3.792, 8.636, 7.508], [7.759, 6.128, 5.775], [9.938, 1.15, 9.298], [4.994, 9.102, 12.611], [10.412, 8.779, 8.726], [2.141, 9.328, 10.696], [2.529, 9.743, 5.579], [4.262, 5.11, 9.724], [0.84, 8.974, 7.382], [9.567, 7.434, 8.664], [9.82, 1.981, 7.91], [0.315, 0.647, 5.89], [3.506, 7.6, 14.434], [5.934, 2.507, 5.484], [5.158, 8.145, 8.249], [4.324, 8.97, 14.173], [8.874, 5.183, 9.794], [3.154, 1.003, 8.971], [1.782, 1.681, 15.246], [5.305, 6.587, 7.867], [1.866, 1.586, 11.4], [7.894, 6.068, 7.386], [5.09, 5.156, 11.152], [7.062, 10.428, 5.439], [6.347, 0.806, 10.28], [6.581, 5.103, 5.327], [7.075, 1.338, 7.637], [5.059, 8.904, 5.201], [7.426, 7.683, 5.366], [5.231, 8.432, 9.846], [2.998, 8.078, 11.301], [3.418, 10.321, 14.318], [8.206, 5.152, 11.307], [0.003, 4.905, 5.914], [1.467, 10.311, 6.663], [2.9, 5.617, 5.708], [6.392, 8.9, 7.506], [5.436, 4.038, 5.792], [4.334, 4.277, 12.224], [5.155, 6.666, 11.729], [0.405, 4.904, 15.321], [0.161, 3.307, 5.76], [8.515, 2.015, 5.588], [6.64, 4.669, 10.986], [0.833, 8.634, 10.067], [0.705, 2.716, 11.838], [3.069, 2.007, 10.26], [9.595, 2.433, 11.886], [6.067, 1.09, 8.814], [7.073, 1.446, 6.018], [10.377, 5.223, 7.512], [4.625, 1.343, 8.216], [3.629, 8.592, 5.872], [8.423, 6.337, 12.332], [6.535, 8.962, 5.867], [9.963, 1.967, 6.29], [4.356, 5.309, 8.132], [1.724, 10.398, 11.854], [9.2, 5.596, 5.192], [3.083, 1.421, 14.318], [3.158, 10.031, 9.663], [4.643, 8.132, 11.354], [9.486, 10.104, 8.955], [1.372, 5.433, 5.24], [4.016, 4.548, 5.121], [2.956, 5.472, 7.333], [5.168, 4.098, 7.407], [2.117, 0.875, 7.737], [9.279, 1.4, 13.082], [3.246, 7.139, 5.3], [9.157, 5.873, 8.365], [8.802, 3.827, 12.127], [4.236, 7.369, 23.879], [4.396, 2.328, 14.68], [0.738, 10.183, 23.834], [6.037, 4.062, 19.091], [9.166, 6.346, 19.053], [0.738, 3.563, 22.344], [4.238, 8.815, 22.357], [10.136, 0.737, 18.364], [5.99, 4.978, 21.863], [2.406, 5.21, 19.705], [9.773, 3.747, 18.105], [7.869, 0.795, 19.624], [4.237, 3.562, 22.347], [5.716, 1.99, 19.238], [2.841, 1.893, 12.761], [5.99, 10.228, 21.873], [0.737, 4.928, 23.819], [7.735, 10.182, 23.834], [7.74, 4.929, 23.819], [2.488, 4.977, 21.863], [0.896, 1.101, 9.959], [6.104, 9.178, 18.146], [5.813, 10.452, 19.727], [7.735, 2.125, 23.875], [7.289, 0.969, 16.843], [7.735, 7.369, 23.878], [7.889, 3.685, 20.042], [5.987, 6.224, 23.449], [9.344, 9.909, 19.664], [4.236, 2.123, 23.877], [0.738, 8.816, 22.36], [5.774, 2.369, 16.26], [8.483, 2.087, 18.134], [2.488, 2.448, 22.062], [9.488, 7.702, 22.068], [7.737, 8.816, 22.358], [9.486, 10.228, 21.878], [7.539, 7.407, 18.687], [5.987, 7.702, 22.066], [2.487, 10.229, 21.875], [9.487, 6.223, 23.449], [9.486, 0.981, 23.458], [2.487, 6.224, 23.449], [0.644, 9.037, 20.224], [0.738, 3.591, 16.797], [0.737, 2.125, 23.874], [0.931, 0.407, 16.728], [5.987, 0.977, 23.456], [7.374, 7.314, 16.585], [2.596, 9.26, 19.681], [2.556, 7.144, 19.2], [1.908, 4.921, 17.779], [6.053, 6.058, 18.836], [7.159, 2.663, 14.655], [9.753, 1.996, 16.173], [9.486, 2.45, 22.064], [4.241, 10.181, 23.831], [2.075, 9.577, 17.775], [4.238, 4.928, 23.82], [7.667, 8.772, 20.258], [4.464, 8.808, 20.292], [3.722, 0.508, 19.607], [7.205, 9.366, 16.348], [9.488, 4.977, 21.862], [5.986, 2.449, 22.063], [7.736, 3.564, 22.345], [2.488, 7.703, 22.067], [8.852, 8.932, 17.929], [3.695, 2.125, 18.447], [2.487, 0.979, 23.457], [1.821, 2.139, 17.773], [0.737, 7.369, 23.878], [4.47, 1.078, 16.996], [0.463, 7.368, 17.261], [0.328, 9.458, 15.589], [9.03, 1.836, 10.463], [5.736, 2.1, 12.414], [0.746, 4.214, 20.25], [3.995, 3.922, 19.941], [9.487, 4.707, 19.808], [8.171, 10.109, 14.753], [8.317, 5.106, 14.845], [7.184, 3.547, 17.402], [4.708, 3.708, 17.418], [2.432, 5.325, 13.478], [10.002, 9.267, 13.237], [8.535, 1.425, 14.856], [4.429, 7.251, 17.108], [5.512, 9.066, 15.283]]}, "structure_after_r2SCAN": {"cell_angstrom": [10.5, 10.5, 29.0], "elements": "O Si Si O Si Si O O O O O O O O Si Si O Si O O Si O Si O O O O O O O O O Si Si Si Si O Si O O O O O O O O O Si Si Si O O Si O Si Si Si O O Si O Si O O O O O O O O Si O O O O Hf O Hf Hf O O Hf O O Hf O O O O O O O O O Hf O O O O Hf Hf O Hf Hf Hf O O Hf O Hf O O Hf Hf Hf O Hf O Hf Hf O Hf O O O O O O O O O O O O Hf O O Hf O O Hf Hf O O O Ba O O Ba O O Ga O Ba O O Ba Ba Ga Ba O", "tags": "00111101010010011110101010000111100000111001111110000100010111100000100121211221211121122222111212121221122221222221121211111112212111122221121211111111111111111", "positions_angstrom": [[3.792, 8.636, 7.508], [7.759, 6.128, 5.775], [9.83, 1.116, 9.267], [4.863, 9.034, 12.504], [10.365, 8.783, 8.688], [2.117, 9.27, 10.641], [2.529, 9.743, 5.579], [4.232, 5.059, 9.705], [0.84, 8.974, 7.382], [9.523, 7.443, 8.629], [9.82, 1.981, 7.91], [0.315, 0.647, 5.89], [3.303, 7.493, 14.255], [5.934, 2.507, 5.484], [5.158, 8.145, 8.249], [4.142, 8.843, 14.036], [8.99, 5.144, 9.775], [3.154, 0.978, 8.96], [1.567, 1.556, 15.089], [5.305, 6.587, 7.867], [1.711, 1.499, 11.335], [7.894, 6.068, 7.386], [5.134, 5.062, 11.092], [7.062, 10.428, 5.439], [6.36, 0.531, 10.194], [6.581, 5.103, 5.327], [7.075, 1.338, 7.637], [5.059, 8.904, 5.201], [7.426, 7.683, 5.366], [5.227, 8.349, 9.841], [2.932, 7.965, 11.143], [3.32, 10.256, 14.152], [8.232, 5.156, 11.244], [0.003, 4.905, 5.914], [1.467, 10.311, 6.663], [2.9, 5.617, 5.708], [6.392, 8.9, 7.506], [5.436, 4.038, 5.792], [4.53, 4.034, 12.118], [5.046, 6.547, 11.737], [0.216, 4.59, 15.11], [0.161, 3.307, 5.76], [8.515, 2.015, 5.588], [6.697, 4.791, 10.772], [0.772, 8.632, 10.022], [0.568, 2.665, 11.753], [2.939, 1.971, 10.22], [9.453, 2.386, 11.806], [6.062, 0.983, 8.778], [7.073, 1.446, 6.018], [10.377, 5.223, 7.512], [4.625, 1.343, 8.216], [3.629, 8.592, 5.872], [8.489, 6.376, 12.214], [6.535, 8.962, 5.867], [9.963, 1.967, 6.29], [4.356, 5.309, 8.132], [1.696, 10.322, 11.797], [9.2, 5.596, 5.192], [2.916, 1.322, 14.232], [3.155, 10.002, 9.632], [4.56, 8.0, 11.302], [9.394, 10.082, 8.862], [1.372, 5.433, 5.24], [4.016, 4.548, 5.121], [2.956, 5.472, 7.333], [5.168, 4.098, 7.407], [2.117, 0.875, 7.737], [9.137, 1.258, 12.891], [3.246, 7.139, 5.3], [9.157, 5.873, 8.365], [8.707, 3.801, 12.09], [4.057, 6.902, 23.5], [4.145, 2.346, 14.553], [0.559, 9.716, 23.455], [5.836, 3.746, 18.813], [9.002, 5.939, 18.663], [0.559, 3.096, 21.965], [4.059, 8.348, 21.978], [9.902, 0.383, 18.078], [5.811, 4.511, 21.484], [2.244, 4.846, 19.36], [9.588, 3.352, 17.802], [7.678, 0.379, 19.388], [4.058, 3.095, 21.967], [5.639, 1.616, 18.719], [2.662, 1.867, 12.687], [5.811, 9.761, 21.494], [0.558, 4.461, 23.44], [7.556, 9.715, 23.454], [7.561, 4.462, 23.44], [2.309, 4.51, 21.484], [0.76, 0.99, 9.956], [5.979, 8.825, 17.821], [5.665, 10.082, 19.383], [7.556, 1.658, 23.496], [7.139, 0.618, 16.558], [7.556, 6.902, 23.499], [7.722, 3.26, 19.685], [5.808, 5.757, 23.07], [9.168, 9.509, 19.336], [4.056, 1.656, 23.498], [0.559, 8.349, 21.98], [5.599, 2.061, 16.07], [8.234, 1.747, 17.921], [2.309, 1.981, 21.683], [9.309, 7.235, 21.688], [7.558, 8.348, 21.979], [9.307, 9.761, 21.498], [7.394, 7.016, 18.307], [5.808, 7.234, 21.687], [2.308, 9.762, 21.496], [9.308, 5.756, 23.07], [9.307, 0.514, 23.079], [2.308, 5.757, 23.07], [0.459, 8.615, 19.854], [0.572, 3.206, 16.506], [0.558, 1.658, 23.495], [0.702, 0.088, 16.465], [5.808, 0.51, 23.077], [7.209, 6.962, 16.213], [2.417, 8.927, 19.361], [2.336, 6.782, 18.855], [1.794, 4.521, 17.445], [5.885, 5.712, 18.509], [6.919, 2.299, 14.42], [9.564, 1.653, 15.903], [9.307, 1.982, 21.685], [4.062, 9.714, 23.452], [1.896, 9.266, 17.464], [4.059, 4.461, 23.44], [7.527, 8.319, 19.893], [4.277, 8.394, 19.885], [3.608, 0.179, 19.33], [7.112, 9.047, 16.052], [9.309, 4.51, 21.483], [5.806, 1.982, 21.684], [7.557, 3.097, 21.966], [2.309, 7.236, 21.688], [8.704, 8.553, 17.562], [3.484, 1.783, 18.161], [2.308, 0.512, 23.078], [1.595, 1.754, 17.604], [0.558, 6.902, 23.499], [4.184, 0.79, 16.638], [0.364, 7.016, 16.912], [0.148, 9.178, 15.264], [8.892, 1.865, 10.348], [5.518, 1.686, 12.326], [0.59, 3.848, 19.879], [3.836, 3.496, 19.646], [9.326, 4.321, 19.46], [7.956, 9.812, 14.388], [8.1, 4.754, 14.844], [7.019, 3.262, 17.091], [4.515, 3.422, 17.173], [2.429, 4.636, 13.436], [9.739, 8.879, 12.913], [8.342, 1.112, 14.613], [4.236, 7.04, 16.85], [5.35, 8.877, 15.107]]}, "run_times": ["melt and quench of 2 cells with the learned potential PET-MAD, 64 runs (161 atoms): 2,061 to 5,702 s each on 4 vCPUs (AMD EPYC, Intel Xeon).", "r²SCAN relaxation, 128 runs (161 atoms): 118 to 1,322 s each on 16 vCPUs (AMD EPYC, Intel Xeon).", "HSE06 single point, 4 runs (161 atoms): 533 to 965 s each on 16 vCPUs (AMD EPYC, Intel Xeon)."]}